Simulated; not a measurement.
{"formula": "Hf2N", "space_group": "P-3m1", "property": "vacancy", "of": {"defect": "N vacancy", "charge": 0}, "method": {"name": "r²SCAN supercell, relaxed in a fixed cell", "program": "dft", "known_error": "In 25 pure metals the vacancy's energy was 0.3 eV from the measured one on average and up to 1.1 eV off; no alloy or metallic compound was checked, and of magnetic compounds only two oxides, whose O vacancies were 0.3 and 0.9 eV too high."}, "notes": ["It is in a supercell of 54 atoms that repeats every 9.7 Å.", "Its cell was run without spin, so no moment was looked for.", "In the compound the chemical potential of N is at most its element's, and wherever it is lower, the vacancy costs less by as much.", "The values leave out spin–orbit coupling."], "structure": {"cell": {"a": 3.224, "c": 5.165}, "sites": [["Hf", "2d", "1/3", "2/3", 0.2477], ["N", "1a", 0, 0, 0]], "relaxed_in": "r²SCAN", "starting_structure": "a calculated one from the Alexandria database"}, "values": {"formation_energy_with_its_atom_put_in_its_element_eV": 4.11, "the_same_with_no_atom_moved_eV": 4.27, "element_as": "N₂ molecules", "change_of_net_moment_muB": null}, "ground_state": {"method": "r²SCAN", "program": "dft", "energy_above_hull_meV_per_atom": 0, "magnetic_order": "none"}, "notes_on_the_results": {"notes": ["Relaxing moves the nearest atoms: 6 Hf by 0.05 Å outwards.", "A learned potential (PET-OMat) gave DFT its first guess, and found no other low minimum by pushing the atoms around this vacancy."]}, "run_times": {"this_property": ["The learned potential PET-OMat, relaxations of a supercell with a vacancy (53 atoms, 1 defect position): 24 s on 16 vCPUs (AMD EPYC).", "r²SCAN relaxation in a fixed cell, 2 runs (18 k-points): 27 s (53 atoms, 5 steps) and 35 s (54 atoms, 4 steps) on 16 vCPUs (Intel Xeon).", "r²SCAN single point, 2 runs: 45 s (3 atoms, 3,240 k-points) and 76 s (53 atoms, 180 k-points) on 16 vCPUs (Intel Xeon).", "r²SCAN single point, 2 runs: 13 s (3 atoms, 324 k-points) and 62 s (53 atoms, 18 k-points) on 4 vCPUs (Intel Xeon).", "Together these used 60 vCPU-minutes.", "Its runs, timed or not, include those on the perfect crystal, but not any shared ones behind its element's energy."]}}